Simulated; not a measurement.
{"material": "amorphous Ga₀.₇Al₀.₃O₁.₅ on Si", "family": "amorphous insulators on silicon, germanium and other cubic channels", "design": {"channel": "Si", "host": "Ga", "guest": "Al", "share": 0.3, "nitrogen": 0}, "what": "one periodic stack of amorphous Ga₀.₇Al₀.₃O₁.₅ and Si(001), with two interfaces", "formula": "Al16Ga38O97Si88", "method": "A stack is periodic, with two abrupt interfaces on Si(001), and has no native oxide, interlayer, hydrogen or fixed charge. The insulator has just enough extra anions to take the electrons of the faces' cut bonds. The insulator was melted and quenched between the faces by the learned potential PET-MAD, with every mass set to 25 u, under restraints that keep the channel whole, its back bonds free of anions, the anions apart and the film unpolarised. Then r²SCAN relaxed it for up to about eight steps at one k-point, with the channel's inner planes held, and lined up the two sides by the potentials at their atoms. The insulator's edges are medians over 6 cells of the glass alone, which PET-MAD quenched and r²SCAN relaxed. They are from PBE0 with 1/ε∞ of exact exchange, in one snapshot of PET-MAD's zero-point and 300 K vibrations. The channel's edges are HSE06's at r²SCAN's lattice, with the valence edge raised as spin–orbit coupling raises r²SCAN's. The code is our DFT code, but for the channel's lattice and spin–orbit shift and the glass's ε∞, which are VASP's.", "check_against_measurements": {"summary": "This method failed its check, against internal photoemission from one group on 12 channels and photoemission from seven groups on silicon. Between channels, a change in the insulator's conduction edge over the channel's valence edge was 0.68 eV off (root mean square), where 0.5 was allowed and predicting no change gives 0.70. A change of insulator was 0.69 eV off for electrons, against 0.64, and 0.87 for holes, against 0.92. Without silica, both were about twice as far off as predicting no change. Against internal photoemission, the conduction edges of insulators other than silica lay 0.5 eV too low on silicon, on average, and 0.5 eV too high on germanium. Barriers for holes were 0.7 eV too high on average, and Al₂O₃'s and HfO₂'s on silicon 0.9 to 2.3 eV too high. Nine of the alloy channels weren't compared, SiGe among them. The channel's gap, which the barrier for electrons subtracts, is unchecked, as are the density, the permittivity and the bonds.", "properties": {}}, "caveats": ["The potential feels no long-range field, and it sets where the ions near the interface end up, and so the interface's dipole. Melting eight pairs again in r²SCAN moved their mean barriers by up to 0.7 eV, and the standard errors leave that out.", "A stack has a gap if r²SCAN gives it over 0.3 eV at its one k-point. The others are averaged in, and the mean is unsound if they are the majority.", "By our own rule, a cell is partly crystallised if its cations' strongest Bragg peak is over half a perfect crystal's. Glassy ones have 0.15 to 0.4 of it, and some lie between.", "The hybrid's gaps of these glasses can miss those of real films by about 2 eV either way. Silica's is 9.9 eV against a measured 8.9 (Afanas'ev and Stesmans, 2000)."], "this_stack": {"electron_barrier_ev": null, "hole_barrier_ev": null, "r2scan_gap_at_one_k_point_ev": 0.014}, "mean_of_all_stacks": {"electron_barrier_ev": null, "hole_barrier_ev": null, "percent_with_a_gap": 10.0}, "partly_crystallised": false, "strongest_bragg_peak_of_the_cations": 0.179, "mean_atom_of_the_channel_faces": {"bonds_to_insulator_anions": 2.0, "bonds_to_insulator_cations": 0.0, "bonds_along_the_face": 0.0, "share_with_under_four_bonds": 0.0}, "largest_force_left_ev_angstrom": 0.056, "quench_ps": 14.1, "structure_from_learned_potential": {"lattice_angstrom": [[10.88, 0.0, 0.0], [0.0, 10.88, 0.0], [0.0, 0.0, 32.591]], "sites_fractional": [["Si", 0.977, 0.9866, 0.4235], ["Si", 0.2669, 0.2762, 0.4229], ["Si", 0.988, 0.4723, 0.4144], ["Si", 0.288, 0.7839, 0.419], ["Si", 0.4916, 0.9837, 0.4096], ["Si", 0.7762, 0.272, 0.4206], ["Si", 0.4849, 0.4764, 0.4245], ["Si", 0.7734, 0.7753, 0.4137], ["Si", 0.1306, 0.3693, 0.3744], ["Si", 0.3694, 0.1305, 0.3773], ["Si", 0.1288, 0.8823, 0.3802], ["Si", 0.3829, 0.6251, 0.38], ["Si", 0.6256, 0.3748, 0.3796], ["Si", 0.8764, 0.1248, 0.3783], ["Si", 0.6296, 0.8715, 0.3704], ["Si", 0.8816, 0.625, 0.3758], ["Si", 0.0009, 0.247, 0.3342], ["Si", 0.2476, 0.0042, 0.3349], ["Si", 0.0071, 0.7531, 0.3353], ["Si", 0.253, 0.5045, 0.3355], ["Si", 0.5016, 0.2504, 0.3356], ["Si", 0.7526, 0.0053, 0.3333], ["Si", 0.5, 0.7442, 0.3333], ["Si", 0.7491, 0.5012, 0.3354], ["Si", 0.125, 0.125, 0.2921], ["Si", 0.375, 0.375, 0.2921], ["Si", 0.125, 0.625, 0.2921], ["Si", 0.375, 0.875, 0.2921], ["Si", 0.625, 0.125, 0.2921], ["Si", 0.875, 0.375, 0.2921], ["Si", 0.625, 0.625, 0.2921], ["Si", 0.875, 0.875, 0.2921], ["Si", 0.0, 0.0, 0.2504], ["Si", 0.25, 0.25, 0.2504], ["Si", 0.0, 0.5, 0.2504], ["Si", 0.25, 0.75, 0.2504], ["Si", 0.5, 0.0, 0.2504], ["Si", 0.75, 0.25, 0.2504], ["Si", 0.5, 0.5, 0.2504], ["Si", 0.75, 0.75, 0.2504], ["Si", 0.125, 0.375, 0.2086], ["Si", 0.375, 0.125, 0.2086], ["Si", 0.125, 0.875, 0.2086], ["Si", 0.375, 0.625, 0.2086], ["Si", 0.625, 0.375, 0.2086], ["Si", 0.875, 0.125, 0.2086], ["Si", 0.625, 0.875, 0.2086], ["Si", 0.875, 0.625, 0.2086], ["Si", 0.0, 0.25, 0.1669], ["Si", 0.25, 0.0, 0.1669], ["Si", 0.0, 0.75, 0.1669], ["Si", 0.25, 0.5, 0.1669], ["Si", 0.5, 0.25, 0.1669], ["Si", 0.75, 0.0, 0.1669], ["Si", 0.5, 0.75, 0.1669], ["Si", 0.75, 0.5, 0.1669], ["Si", 0.125, 0.125, 0.1252], ["Si", 0.375, 0.375, 0.1252], ["Si", 0.125, 0.625, 0.1252], ["Si", 0.375, 0.875, 0.1252], ["Si", 0.625, 0.125, 0.1252], ["Si", 0.875, 0.375, 0.1252], ["Si", 0.625, 0.625, 0.1252], ["Si", 0.875, 0.875, 0.1252], ["Si", 0.0005, 0.9996, 0.082], ["Si", 0.2517, 0.2486, 0.0827], ["Si", 0.9926, 0.5067, 0.0844], ["Si", 0.2514, 0.7485, 0.0836], ["Si", 0.5057, 0.996, 0.0824], ["Si", 0.7491, 0.2507, 0.0834], ["Si", 0.5002, 0.4987, 0.082], ["Si", 0.7496, 0.7518, 0.0806], ["Si", 0.1151, 0.3763, 0.0461], ["Si", 0.3861, 0.1267, 0.0416], ["Si", 0.129, 0.8731, 0.0412], ["Si", 0.3736, 0.6232, 0.0407], ["Si", 0.626, 0.3739, 0.04], ["Si", 0.8731, 0.1262, 0.0412], ["Si", 0.6259, 0.872, 0.0359], ["Si", 0.8778, 0.6316, 0.0378], ["Si", 0.975, 0.2776, 0.0015], ["Si", 0.2798, 0.9795, 0.0033], ["Si", 0.0318, 0.7322, 0.9951], ["Si", 0.2208, 0.512, 0.0046], ["Si", 0.5279, 0.2278, 0.9958], ["Si", 0.7381, 0.0219, 0.996], ["Si", 0.4741, 0.7615, 0.9946], ["Si", 0.7679, 0.4833, 0.9987], ["O", 0.5521, 0.5142, 0.4672], ["O", 0.3746, 0.8725, 0.9874], ["O", 0.6325, 0.1242, 0.9837], ["O", 0.1919, 0.3467, 0.7939], ["O", 0.2599, 0.594, 0.7965], ["Ga", 0.7189, 0.5194, 0.9017], ["Ga", 0.5542, 0.3266, 0.775], ["O", 0.2539, 0.6245, 0.7141], ["O", 0.3555, 0.4169, 0.7284], ["Al", 0.7499, 0.3842, 0.6042], ["O", 0.3746, 0.3773, 0.4343], ["O", 0.8561, 0.5706, 0.8708], ["O", 0.3394, 0.3406, 0.6438], ["Ga", 0.1447, 0.1516, 0.9338], ["O", 0.3393, 0.0047, 0.8746], ["O", 0.338, 0.9917, 0.5468], ["Ga", 0.3461, 0.1738, 0.8611], ["O", 0.5564, 0.8957, 0.5829], ["Ga", 0.3086, 0.4349, 0.5961], ["O", 0.628, 0.7472, 0.6636], ["O", 0.2603, 0.2462, 0.9042], ["O", 0.2811, 0.0016, 0.7364], ["O", 0.6036, 0.6037, 0.8704], ["Ga", 0.6568, 0.2199, 0.8575], ["O", 0.2299, 0.044, 0.9628], ["Ga", 0.169, 0.9845, 0.8638], ["O", 0.1871, 0.1258, 0.8302], ["Ga", 0.2008, 0.9012, 0.6467], ["Ga", 0.2391, 0.2031, 0.6544], ["Ga", 0.5295, 0.8152, 0.7692], ["Ga", 0.9702, 0.8481, 0.6844], ["O", 0.0111, 0.05, 0.467], ["Al", 0.0989, 0.5637, 0.6087], ["O", 0.6353, 0.9945, 0.5202], ["O", 0.0673, 0.9895, 0.6792], ["Ga", 0.6234, 0.5847, 0.8129], ["Al", 0.8444, 0.4358, 0.8382], ["O", 0.08, 0.6202, 0.8474], ["O", 0.6182, 0.9997, 0.6584], ["O", 0.7483, 0.5358, 0.6189], ["O", 0.7526, 0.0948, 0.8714], ["O", 0.7714, 0.5027, 0.7948], ["O", 0.9063, 0.3428, 0.6033], ["O", 0.091, 0.2467, 0.6315], ["O", 0.4696, 0.6821, 0.7372], ["Al", 0.6938, 0.9877, 0.7066], ["O", 0.0689, 0.9319, 0.7622], ["O", 0.2611, 0.591, 0.6165], ["O", 0.7297, 0.1401, 0.7221], ["Ga", 0.4605, 0.6233, 0.9041], ["O", 0.8322, 0.913, 0.7179], ["O", 0.5032, 0.1787, 0.5125], ["O", 0.7038, 0.7097, 0.4504], ["Ga", 0.87, 0.6679, 0.5351], ["O", 0.0457, 0.5157, 0.6587], ["O", 0.1091, 0.9074, 0.5939], ["O", 0.118, 0.7565, 0.6612], ["Ga", 0.0697, 0.236, 0.8097], ["O", 0.4758, 0.2833, 0.9536], ["Ga", 0.8135, 0.3491, 0.5111], ["Ga", 0.6899, 0.8584, 0.5483], ["O", 0.8046, 0.5165, 0.505], ["Ga", 0.73, 0.2973, 0.6964], ["Ga", 0.7789, 0.6619, 0.6518], ["Al", 0.6709, 0.6027, 0.4875], ["O", 0.5906, 0.3685, 0.7184], ["O", 0.1653, 0.8489, 0.8308], ["Al", 0.974, 0.814, 0.5938], ["O", 0.9997, 0.7874, 0.9501], ["Ga", 0.9076, 0.8688, 0.7689], ["Ga", 0.5299, 0.8587, 0.6362], ["O", 0.9937, 0.6542, 0.5812], ["O", 0.2293, 0.731, 0.4612], ["Ga", 0.5873, 0.6209, 0.7015], ["Ga", 0.5261, 0.2929, 0.5522], ["Al", 0.4903, 0.0314, 0.5507], ["O", 0.0205, 0.5216, 0.7537], ["O", 0.8867, 0.3374, 0.6998], ["O", 0.3952, 0.8846, 0.4314], ["O", 0.0676, 0.5211, 0.4529], ["O", 0.1297, 0.6202, 0.9865], ["Ga", 0.4415, 0.8829, 0.8549], ["Ga", 0.3318, 0.6531, 0.6638], ["Ga", 0.5588, 0.151, 0.6408], ["Ga", 0.9819, 0.3554, 0.656], ["O", 0.7549, 0.5945, 0.7077], ["O", 0.5013, 0.4858, 0.7892], ["Al", 0.6247, 0.1171, 0.4845], ["Ga", 0.2337, 0.6913, 0.8425], ["O", 0.669, 0.2858, 0.6423], ["Ga", 0.0871, 0.6126, 0.7057], ["Al", 0.211, 0.0281, 0.5743], ["O", 0.6585, 0.7274, 0.7861], ["Al", 0.095, 0.6615, 0.4732], ["O", 0.2637, 0.4201, 0.9696], ["O", 0.8095, 0.9733, 0.9559], ["O", 0.7351, 0.3691, 0.872], ["O", 0.4253, 0.2045, 0.7686], ["O", 0.8106, 0.9832, 0.7983], ["Ga", 0.8091, 0.1395, 0.7736], ["Ga", 0.4348, 0.0751, 0.7304], ["Ga", 0.8622, 0.6031, 0.7558], ["O", 0.8796, 0.7954, 0.6398], ["Ga", 0.9308, 0.9172, 0.9237], ["O", 0.1987, 0.2348, 0.4643], ["Ga", 0.0778, 0.1755, 0.4967], ["O", 0.492, 0.2397, 0.85], ["O", 0.5096, 0.1542, 0.5888], ["O", 0.6007, 0.8955, 0.8481], ["O", 0.3893, 0.8588, 0.7983], ["Al", 0.0449, 0.2871, 0.5762], ["O", 0.9809, 0.1644, 0.7672], ["O", 0.5067, 0.7035, 0.9503], ["O", 0.2679, 0.0551, 0.628], ["O", 0.3662, 0.7374, 0.8736], ["O", 0.1263, 0.1532, 0.553], ["O", 0.8846, 0.3728, 0.4329], ["O", 0.5587, 0.9559, 0.7374], ["O", 0.7382, 0.2359, 0.471], ["O", 0.585, 0.0598, 0.4381], ["Ga", 0.0974, 0.0706, 0.7279], ["Al", 0.3536, 0.3632, 0.9309], ["Ga", 0.1056, 0.4998, 0.8024], ["O", 0.3863, 0.4806, 0.8978], ["O", 0.696, 0.334, 0.5552], ["O", 0.8534, 0.8435, 0.56], ["O", 0.984, 0.7251, 0.5005], ["O", 0.8716, 0.3793, 0.9884], ["O", 0.9003, 0.7262, 0.7988], ["Al", 0.9315, 0.7021, 0.8514], ["O", 0.9879, 0.3727, 0.8291], ["O", 0.1871, 0.2119, 0.7111], ["Al", 0.75, 0.9502, 0.8495], ["O", 0.7121, 0.5315, 0.9555], ["O", 0.025, 0.2331, 0.9575], ["Al", 0.3643, 0.5633, 0.7551], ["O", 0.4709, 0.5387, 0.6693], ["O", 0.4511, 0.1834, 0.685], ["Ga", 0.2808, 0.2869, 0.7518], ["O", 0.3687, 0.82, 0.6528], ["O", 0.6906, 0.6955, 0.5325], ["O", 0.873, 0.8482, 0.8729], ["O", 0.9662, 0.2866, 0.5238], ["Al", 0.4488, 0.3783, 0.685], ["O", 0.0557, 0.0265, 0.902], ["O", 0.8714, 0.8799, 0.4303], ["O", 0.4339, 0.4234, 0.5621], ["O", 0.14, 0.4262, 0.5793], ["O", 0.6946, 0.2463, 0.7982], ["Ga", 0.2315, 0.9044, 0.7797], ["O", 0.9639, 0.7218, 0.7226]]}, "structure_after_r2scan": {"lattice_angstrom": [[10.88, 0.0, 0.0], [0.0, 10.88, 0.0], [0.0, 0.0, 32.591]], "sites_fractional": [["Si", 0.9754, 0.9868, 0.4229], ["Si", 0.2652, 0.2762, 0.4222], ["Si", 0.9862, 0.4734, 0.4147], ["Si", 0.2852, 0.7843, 0.4192], ["Si", 0.49, 0.9827, 0.4097], ["Si", 0.7753, 0.2723, 0.4204], ["Si", 0.4829, 0.4759, 0.4237], ["Si", 0.7731, 0.7747, 0.414], ["Si", 0.1288, 0.3705, 0.3743], ["Si", 0.3686, 0.1305, 0.3773], ["Si", 0.1275, 0.8829, 0.3801], ["Si", 0.3805, 0.6254, 0.3802], ["Si", 0.6243, 0.3745, 0.3795], ["Si", 0.8745, 0.1246, 0.3781], ["Si", 0.6288, 0.8706, 0.3707], ["Si", 0.8803, 0.6251, 0.3757], ["Si", 0.0001, 0.2469, 0.3343], ["Si", 0.2475, 0.0039, 0.335], ["Si", 0.0067, 0.753, 0.3355], ["Si", 0.2527, 0.5042, 0.3354], ["Si", 0.5007, 0.2498, 0.3355], ["Si", 0.7516, 0.004, 0.3334], ["Si", 0.4991, 0.7437, 0.3335], ["Si", 0.7488, 0.5005, 0.3355], ["Si", 0.125, 0.125, 0.2921], ["Si", 0.375, 0.375, 0.2921], ["Si", 0.125, 0.625, 0.2921], ["Si", 0.375, 0.875, 0.2921], ["Si", 0.625, 0.125, 0.2921], ["Si", 0.875, 0.375, 0.2921], ["Si", 0.625, 0.625, 0.2921], ["Si", 0.875, 0.875, 0.2921], ["Si", 0.0, 0.0, 0.2504], ["Si", 0.25, 0.25, 0.2504], ["Si", 0.0, 0.5, 0.2504], ["Si", 0.25, 0.75, 0.2504], ["Si", 0.5, 0.0, 0.2504], ["Si", 0.75, 0.25, 0.2504], ["Si", 0.5, 0.5, 0.2504], ["Si", 0.75, 0.75, 0.2504], ["Si", 0.125, 0.375, 0.2086], ["Si", 0.375, 0.125, 0.2086], ["Si", 0.125, 0.875, 0.2086], ["Si", 0.375, 0.625, 0.2086], ["Si", 0.625, 0.375, 0.2086], ["Si", 0.875, 0.125, 0.2086], ["Si", 0.625, 0.875, 0.2086], ["Si", 0.875, 0.625, 0.2086], ["Si", 0.0, 0.25, 0.1669], ["Si", 0.25, 0.0, 0.1669], ["Si", 0.0, 0.75, 0.1669], ["Si", 0.25, 0.5, 0.1669], ["Si", 0.5, 0.25, 0.1669], ["Si", 0.75, 0.0, 0.1669], ["Si", 0.5, 0.75, 0.1669], ["Si", 0.75, 0.5, 0.1669], ["Si", 0.125, 0.125, 0.1252], ["Si", 0.375, 0.375, 0.1252], ["Si", 0.125, 0.625, 0.1252], ["Si", 0.375, 0.875, 0.1252], ["Si", 0.625, 0.125, 0.1252], ["Si", 0.875, 0.375, 0.1252], ["Si", 0.625, 0.625, 0.1252], ["Si", 0.875, 0.875, 0.1252], ["Si", 0.9998, 0.9999, 0.0823], ["Si", 0.2508, 0.2489, 0.0829], ["Si", 0.9924, 0.5062, 0.0846], ["Si", 0.2502, 0.7491, 0.0837], ["Si", 0.504, 0.9968, 0.0823], ["Si", 0.7485, 0.2508, 0.0836], ["Si", 0.4993, 0.4992, 0.0824], ["Si", 0.7488, 0.7521, 0.081], ["Si", 0.1139, 0.3751, 0.0461], ["Si", 0.3819, 0.1261, 0.0411], ["Si", 0.126, 0.8728, 0.041], ["Si", 0.3717, 0.6222, 0.0409], ["Si", 0.6226, 0.3728, 0.0403], ["Si", 0.8716, 0.1252, 0.0412], ["Si", 0.6238, 0.8711, 0.0361], ["Si", 0.8754, 0.6307, 0.0381], ["Si", 0.9719, 0.2781, 0.0025], ["Si", 0.2776, 0.9766, 0.0033], ["Si", 0.0285, 0.7301, 0.9961], ["Si", 0.218, 0.5129, 0.0054], ["Si", 0.5251, 0.2265, 0.9967], ["Si", 0.7339, 0.0216, 0.9971], ["Si", 0.4723, 0.7605, 0.9959], ["Si", 0.7653, 0.4816, 0.0002], ["O", 0.5494, 0.514, 0.4667], ["O", 0.3732, 0.8708, 0.987], ["O", 0.6293, 0.1235, 0.9839], ["O", 0.1869, 0.3405, 0.7949], ["O", 0.2548, 0.5887, 0.7998], ["Ga", 0.7142, 0.5157, 0.9033], ["Ga", 0.5453, 0.3197, 0.7751], ["O", 0.2446, 0.6268, 0.7178], ["O", 0.3464, 0.42, 0.7302], ["Al", 0.7525, 0.376, 0.6057], ["O", 0.3729, 0.3767, 0.4339], ["O", 0.85, 0.5666, 0.8717], ["O", 0.3485, 0.342, 0.6459], ["Ga", 0.1395, 0.1489, 0.9359], ["O", 0.3365, 0.003, 0.8773], ["O", 0.3361, 0.9892, 0.5461], ["Ga", 0.3382, 0.1723, 0.8625], ["O", 0.5523, 0.8932, 0.5836], ["Ga", 0.3104, 0.435, 0.5977], ["O", 0.6288, 0.7505, 0.665], ["O", 0.2556, 0.2441, 0.9059], ["O", 0.2707, 0.9979, 0.7407], ["O", 0.5993, 0.5995, 0.871], ["Ga", 0.6463, 0.2188, 0.8579], ["O", 0.2267, 0.0363, 0.9616], ["Ga", 0.1651, 0.9809, 0.8671], ["O", 0.1824, 0.1216, 0.8331], ["Ga", 0.1954, 0.9046, 0.6457], ["Ga", 0.2523, 0.1972, 0.6564], ["Ga", 0.5347, 0.8212, 0.7782], ["Ga", 0.9718, 0.837, 0.6863], ["O", 0.0078, 0.0506, 0.4667], ["Al", 0.0988, 0.5596, 0.61], ["O", 0.6341, 0.9935, 0.5213], ["O", 0.0646, 0.9804, 0.6805], ["Ga", 0.6209, 0.5764, 0.8138], ["Al", 0.8404, 0.4301, 0.8402], ["O", 0.0734, 0.6158, 0.8499], ["O", 0.6182, 0.9973, 0.6596], ["O", 0.7494, 0.527, 0.6217], ["O", 0.7299, 0.0863, 0.8726], ["O", 0.769, 0.4955, 0.7963], ["O", 0.9088, 0.3326, 0.6049], ["O", 0.1015, 0.2442, 0.6324], ["O", 0.4608, 0.6916, 0.7432], ["Al", 0.691, 0.9813, 0.7081], ["O", 0.0616, 0.9193, 0.7622], ["O", 0.2605, 0.5884, 0.6179], ["O", 0.7309, 0.1345, 0.7225], ["Ga", 0.4571, 0.6184, 0.9062], ["O", 0.8281, 0.9016, 0.7193], ["O", 0.5034, 0.1779, 0.5132], ["O", 0.7047, 0.7108, 0.4515], ["Ga", 0.8655, 0.6649, 0.5352], ["O", 0.0506, 0.5056, 0.6604], ["O", 0.1036, 0.9045, 0.5928], ["O", 0.1282, 0.7526, 0.66], ["Ga", 0.0656, 0.2299, 0.8116], ["O", 0.473, 0.2815, 0.954], ["Ga", 0.8136, 0.3477, 0.5112], ["Ga", 0.6852, 0.8549, 0.5489], ["O", 0.801, 0.5147, 0.5054], ["Ga", 0.7255, 0.2915, 0.6965], ["Ga", 0.7752, 0.6552, 0.6544], ["Al", 0.6678, 0.6016, 0.4873], ["O", 0.5782, 0.3538, 0.7167], ["O", 0.1583, 0.8446, 0.8343], ["Al", 0.9713, 0.8074, 0.5944], ["O", 0.9925, 0.7835, 0.9507], ["Ga", 0.9002, 0.8673, 0.7711], ["Ga", 0.5277, 0.8591, 0.6373], ["O", 0.9927, 0.6478, 0.582], ["O", 0.2253, 0.7333, 0.4614], ["Ga", 0.5784, 0.6407, 0.7063], ["Ga", 0.5279, 0.2899, 0.5534], ["Al", 0.4878, 0.03, 0.551], ["O", 0.0124, 0.5116, 0.7575], ["O", 0.8815, 0.3369, 0.6994], ["O", 0.3933, 0.8844, 0.4313], ["O", 0.0643, 0.5229, 0.4534], ["O", 0.1277, 0.6204, 0.9863], ["Ga", 0.4322, 0.8794, 0.857], ["Ga", 0.3095, 0.6671, 0.666], ["Ga", 0.5512, 0.1464, 0.6424], ["Ga", 0.9865, 0.344, 0.6575], ["O", 0.7431, 0.5928, 0.7101], ["O", 0.4989, 0.4812, 0.7888], ["Al", 0.6238, 0.1153, 0.485], ["Ga", 0.2273, 0.6862, 0.8458], ["O", 0.6684, 0.2761, 0.6423], ["Ga", 0.0815, 0.5903, 0.7103], ["Al", 0.2069, 0.0242, 0.5729], ["O", 0.6608, 0.7147, 0.7848], ["Al", 0.0917, 0.6632, 0.4737], ["O", 0.2625, 0.4241, 0.9695], ["O", 0.8009, 0.9731, 0.9557], ["O", 0.7279, 0.3648, 0.873], ["O", 0.4194, 0.2001, 0.7668], ["O", 0.8045, 0.9817, 0.7996], ["Ga", 0.8059, 0.1387, 0.7745], ["Ga", 0.4261, 0.0627, 0.7315], ["Ga", 0.8535, 0.5994, 0.7573], ["O", 0.8823, 0.785, 0.6413], ["Ga", 0.9233, 0.9139, 0.9252], ["O", 0.1969, 0.2348, 0.4638], ["Ga", 0.0755, 0.1761, 0.4961], ["O", 0.4825, 0.2374, 0.8481], ["O", 0.5076, 0.151, 0.5895], ["O", 0.5897, 0.8873, 0.8397], ["O", 0.3803, 0.8555, 0.8013], ["Al", 0.0482, 0.2838, 0.5769], ["O", 0.979, 0.1564, 0.7687], ["O", 0.5062, 0.7027, 0.9511], ["O", 0.2611, 0.0531, 0.6257], ["O", 0.3613, 0.7333, 0.8762], ["O", 0.1247, 0.1514, 0.5522], ["O", 0.883, 0.3734, 0.4332], ["O", 0.5575, 0.952, 0.7403], ["O", 0.7373, 0.2349, 0.4711], ["O", 0.582, 0.0571, 0.4392], ["Ga", 0.0971, 0.0635, 0.7292], ["Al", 0.3503, 0.3608, 0.932], ["Ga", 0.1015, 0.4926, 0.8058], ["O", 0.3848, 0.4757, 0.8975], ["O", 0.6985, 0.33, 0.5561], ["O", 0.8477, 0.8369, 0.5618], ["O", 0.9804, 0.7249, 0.5016], ["O", 0.8691, 0.3793, 0.9885], ["O", 0.8995, 0.722, 0.7994], ["Al", 0.9256, 0.6988, 0.8528], ["O", 0.9842, 0.3666, 0.8317], ["O", 0.1826, 0.2079, 0.7113], ["Al", 0.7408, 0.9448, 0.8497], ["O", 0.707, 0.5296, 0.9568], ["O", 0.0219, 0.2346, 0.9582], ["Al", 0.3587, 0.5666, 0.7576], ["O", 0.462, 0.558, 0.6736], ["O", 0.4268, 0.1501, 0.6823], ["Ga", 0.275, 0.2839, 0.7518], ["O", 0.3664, 0.8267, 0.6541], ["O", 0.6856, 0.6929, 0.5326], ["O", 0.8626, 0.8442, 0.8734], ["O", 0.9662, 0.2871, 0.5242], ["Al", 0.4426, 0.4021, 0.6867], ["O", 0.0474, 0.0235, 0.9036], ["O", 0.8708, 0.8795, 0.4305], ["O", 0.4367, 0.4203, 0.5643], ["O", 0.1423, 0.4234, 0.5803], ["O", 0.6876, 0.243, 0.7985], ["Ga", 0.2222, 0.8914, 0.7816], ["O", 0.9598, 0.704, 0.7206]]}, "definitions": "The barrier for holes is the channel's valence edge less the insulator's, and that for electrons is the insulator's conduction edge less the channel's. By our own rule, the glass's valence edge passes over one filled level for every 20 anions, which in oxides usually puts it 0.2 to 0.7 eV under the highest, and with nitrogen can put it further. Its conduction edge passes over up to as many empty levels that are spread over fewer than ten atoms.", "notes_on_the_results": {"why_null": "Most of this design's stacks have no gap, so charge can cross their interfaces and pin the line-up. The mean barriers are left null, as are those of each stack with no gap."}, "run_times": ["r²SCAN and HSE06 on the channel's crystal in our DFT code (8 atoms): 26 s on 16 vCPUs (Intel Xeon).", "melt, quench and vibrations of the glass with PET-MAD, 6 runs (125 atoms): 1,262 to 3,240 s each on 4 vCPUs (AMD EPYC, Intel Xeon).", "r²SCAN relaxation of the glass in our DFT code, 6 runs (125 atoms): 113 to 561 s each on 16 vCPUs (AMD EPYC, Intel Xeon).", "levels of the glass in our DFT code, once with HSE06 and twice with dielectric-dependent PBE0, 6 runs (125 atoms): 274 to 1,217 s each on 16 vCPUs (AMD EPYC, Intel Xeon).", "melt and quench of the insulator on the channel with PET-MAD, 10 runs (239 atoms): 563 to 1,585 s each on 16 vCPUs (AMD EPYC, Intel Xeon).", "r²SCAN relaxation of the stack in our DFT code, 10 runs (239 atoms): 117 to 269 s each on 16 vCPUs (AMD EPYC, Intel Xeon)."]}